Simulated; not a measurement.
{"formula": "Li4MoBr6F", "space_group": "F-43m", "property": "relaxed structure and formation energy", "method": {"name": "r²SCAN+U+rVV10 (U = 2.7 eV on Mo)", "program": "dft", "known_error": "On oxides and halides with a U in our tests, it missed measured formation enthalpies by 0.03 eV per atom and volumes by 2% on average. Its competing phases and elements may have used any of our builds. Put on one zero, their energies agreed within 0.13 meV per atom in nine of ten, but about one magnetic run in fifty ended in another state."}, "notes": ["A learned potential took the relaxation's first steps, and DFT finished it. No distortion of lower symmetry was looked for, except any that an order of spins or orbitals brings, so the crystal may be unstable against one.", "The hull is built from a list of measured and predicted phases of these elements, in the same method. Most of those were relaxed by a learned potential and then loosely by DFT, which in a few left the potential's cell as it was.", "The energies of the metals with a U, and of O₂, F₂ and Cl₂, each have a shift that is fitted to measured formation enthalpies.", "In our tests on fluorides of Cr and Co, the method favoured the metal's higher valence by about 0.2 eV per metal atom, which bears on the energy above the hull.", "The formation energy is relative to bcc Li, Mo's fitted energy, solid Br₂ and F₂'s fitted energy.", "Our list of phases has no other structure of this formula, so none was compared.", "Its gap is called direct or indirect in the zone of the magnetic cell, which is twice as large as the crystal's primitive cell and folds its bands.", "r²SCAN+U+rVV10 can choose the wrong magnetic order, or give one to a crystal that really has none."], "caution": "Some of these results are doubtful; see the notes after them.", "values": {"formation_energy_eV_per_atom": -1.624, "energy_above_hull_meV_per_atom": 73, "band_gap_eV": 2.99, "gap_is_direct": true, "least_direct_gap_eV": 2.99, "density_g_per_cm3": 3.34, "volume_Å3_per_atom": 25.79, "magnetic_order": "antiferromagnetic", "kind_of_order_is_decided_in_this_method": true, "net_moment_μB_per_formula_unit": 0.0, "dimensions_of_bonding": 3, "is_polar": false, "nearest_neighbours_Å": {"Li–F": 1.89, "Li–Br": 2.53, "Mo–Br": 2.62}, "neighbours": {"Li": "1 F at 1.89 Å and 3 Br at 2.53 Å [LiFBr₃ tetrahedron, angles 100 to 118°]", "Mo": "6 Br at 2.62 Å [MoBr₆ octahedron]", "Br": "2 Li at 2.53 Å and 1 Mo at 2.62 Å", "F": "4 Li at 1.89 Å"}, "shortest_distances_of_other_pairs_Å": {"Li–Li": 3.08}, "lowest_mixture_of_other_formulas": [{"formula": "LiBr", "space_group": "Fm-3m", "share_of_atoms": 0.5, "formation_energy_eV_per_atom": -1.736, "structure_is_from": "the Materials Project"}, {"formula": "MoBr3", "space_group": "R-3", "share_of_atoms": 0.333, "formation_energy_eV_per_atom": -0.895, "structure_is_by_analogy": true}, {"formula": "LiF", "space_group": "Fm-3m", "share_of_atoms": 0.167, "formation_energy_eV_per_atom": -3.187, "structure_is_from": "the Materials Project"}], "energy_above_that_mixture_meV_per_atom": 73}, "structure": {"cell": {"a": 10.737}, "sites": [["Li", "16e", 0.3516, 0.3516, 0.3516], ["Mo", "4a", 0, 0, 0], ["Br", "24f", 0.2436, 0, 0], ["F", "4c", 0.25, 0.25, 0.25]], "relaxed_in": "r²SCAN+U+rVV10 (U = 2.7 eV on Mo)", "before_relaxation": {"source": "a calculated one, made by putting other elements into a structure from the Materials Project or the Crystallography Open Database and relaxing it with the learned potential PET-OMat", "space_group": "F-43m", "cell": {"a": 10.846}, "sites": [["Li", "16e", 0.3521, 0.3521, 0.3521], ["Mo", "4a", 0, 0, 0], ["Br", "24f", 0.2405, 0, 0], ["F", "4c", 0.25, 0.25, 0.25]]}}, "notes_on_the_results": {"notes": ["Through its 3 Br and 1 F, Li shares corners with 6 Li (Li–F/Br–Li 109 to 126°) and 3 Mo. Through its 6 Br, Mo shares corners with 12 Li.", "Occupations of the d shells' natural orbitals, out of 1 for each spin, with U = 2.7 eV on Mo: Mo, majority 0.99 × 3, 0.39 × 2 and minority 0.30 × 2, 0.09 × 3.", "The gap in r²SCAN+U+rVV10 may be too narrow, but a U on Mo or W can also open a gap in a crystal that is really a metal."]}, "run_times": {"relaxation_and_ground_state": ["r²SCAN+U+rVV10 single point, 5 runs (12 atoms, spin-polarised): from 8 s (3×3×3 k-mesh, light settings) to 18 s (128 k-points) on 4 vCPUs, summing to 63 s.", "r²SCAN+U+rVV10 single point, 3 runs (24 atoms, spin-polarised): from 7 s (32 k-points, light settings) to 13 s (64 k-points) on 16 vCPUs (AMD EPYC), summing to 28 s.", "r²SCAN+U+rVV10 relaxation (12 atoms, 3×3×3 k-mesh, spin-polarised, 6 steps): 16 s on 4 vCPUs (Intel Xeon).", "r²SCAN+U+rVV10 single point (12 atoms, 3×3×3 k-mesh, light settings): 11 s on 4 vCPUs (Intel Xeon).", "r²SCAN+U+rVV10 single point with band energies, 2 runs (24 atoms, 64 k-points, spin-polarised): 18 s (bands at 3 k-points) and 29 s (bands at 29 k-points) on 16 vCPUs (AMD EPYC).", "Together these used 26 vCPU-minutes."]}}